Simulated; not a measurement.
{"formula": "BaCeN2", "space_group": "P6_3/mmc", "property": "band gap under pressure", "method": {"name": "r²SCAN, from cells of slightly less and more volume with the shape and atoms relaxed, at 0 K", "program": "dft", "known_error": "In our tests of r²SCAN on nine mostly stiff crystals without moments, the gap's dE/d ln V was on average 1.0 eV from the measured one and its dE/dP 7 meV per GPa, though a soft crystal's error per GPa can be many times that."}, "caution": "Some of these results are doubtful; see the notes after them.", "structure": {"cell": {"a": 3.669, "c": 12.651}, "sites": [["Ba", "2c", "1/3", "2/3", 0.25], ["Ce", "2a", 0, 0, 0], ["N", "4f", "1/3", "2/3", 0.5967]], "relaxed_in": "r²SCAN", "starting_structure": "a calculated one from the Materials Project"}, "values": {"gap_slope_with_pressure_meV_per_GPa": -11.6, "gap_slope_with_log_volume_eV": 1.32, "least_direct_gap_slope_with_log_volume_eV": null, "hydrostatic_bulk_modulus_GPa": 114}, "ground_state": {"method": "r²SCAN", "program": "dft", "energy_above_hull_meV_per_atom": 0, "band_gap_eV": 0.95, "magnetic_order": "none"}, "notes_on_the_results": {"notes": ["With 2% less and more volume (steps of 0.02 in ln V), and the shape and atoms relaxed, the pressure changes by +2.37 and −2.17 GPa, which is a bulk modulus of 114 GPa. Each 1% of volume changes a by 0.32% and c by 0.36%.", "The r²SCAN gap changes by −27 meV when squeezed and by +25 meV when stretched, so dE/d ln V is 1.32 eV and dE/dP is −11.6 meV per GPa.", "The least direct gap changes by −33 meV when squeezed and by +23 meV when stretched. Those make no single slope. The squeezed side alone gives a dE/d ln V of 1.66 eV and the stretched side 1.14, and neither counts as a result.", "The remaining notes are on the crystal's structure and ground state.", "Learned potentials relaxed some other structures of this formula and put them higher, and DFT didn't calculate them, so one may still be lower.", "At its size, the gap in r²SCAN is typically 20 to 40% too narrow, by our tests, and can be under half the real one."]}, "run_times": {"this_property": ["r²SCAN relaxation in a fixed cell, 5 runs (8 atoms, 300 k-points): from 14 s (1 step) to 28 s (3 steps) on 4 vCPUs (AMD EPYC), summing to 1.7 min.", "r²SCAN single point with band energies, 3 runs (8 atoms, bands at 40 k-points): from 12 s (72 k-points) to 13 s (243 k-points) on 4 vCPUs (AMD EPYC), summing to 38 s.", "Together these used 9.4 vCPU-minutes."]}}